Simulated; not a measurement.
{"formula": "SbSeI", "space_group": "Pnma", "property": "spin–orbit splittings at the band edges", "method": {"name": "r²SCAN with spin–orbit coupling", "program": "dft", "known_error": "In our tests on 11 semiconductors with no atom heavier than tellurium, r²SCAN's split-off energies were typically 5% under the measured ones (in Carrier and Wei, arXiv:cond-mat/0403409), while its gaps are usually too narrow, and its spin splittings have had only one test against measurement (Sakano et al., arXiv:1205.3005)."}, "notes": ["The bands, and so the gap, were made self-consistent with spin–orbit coupling, with no atom moved.", "The crystal has an inversion, which with time reversal keeps every level twofold, so no band's spins are split.", "Coordinates of k are in the reciprocal axes of the conventional cell.", "The remaining notes are on the crystal's structure and ground state.", "The gap in r²SCAN+rVV10 is typically 20 to 30% too narrow, by our tests.", "With spin–orbit coupling a gap in r²SCAN+rVV10 is usually too narrow, so it needn't be nearer the real one than the gap without."], "values": {"r²SCAN_gap_without_the_coupling_eV": 1.65, "r²SCAN_gap_with_the_coupling_eV": 1.49, "valence_top_at": "near k = (0, 0, 0.42)", "conduction_bottom_at": "near k = (0.33, 0, 0.42)", "valence_spin_splitting_meV": 0, "valence_spin_splitting_coefficient_α_eV_Å": 0, "conduction_spin_splitting_meV": 0, "conduction_spin_splitting_coefficient_α_eV_Å": 0}, "measured": ["The measured band gap is 1.66 eV, an indirect gap, at an unstated temperature, taken here to be of the form with space group Pnma (quoted by Butler et al., arXiv:1412.6929, 2014).", "A measured gap includes the effects of vibrations and of spin–orbit coupling, which usually narrow it, and an optical one is lower again by the exciton's binding. Where the gap is indirect, a value that isn't said to be direct or indirect may be the lowest direct gap.", "Measured: band gap 1.61 eV (SbSI type).", "Measured: optical gap 1.7 eV (from a Tauc plot for direct transitions, at an unstated temperature, by diffuse reflectance, on a powder).", "Measured: optical gap 1.66 eV (single crystal, 300 K, optical transmission)."], "structure": {"cell": {"a": 8.833, "b": 4.14, "c": 10.506}, "sites": [["Sb", "4c", 0.1151, 0.25, 0.1293], ["Se", "4c", 0.3355, 0.25, 0.4539], ["I", "4c", 0.0158, 0.25, 0.6744]], "relaxed_in": "r²SCAN+rVV10", "starting_structure": "a measured one from the Crystallography Open Database"}, "ground_state": {"method": "r²SCAN+rVV10", "program": "dft", "energy_above_hull_meV_per_atom": 0, "magnetic_order": "none"}, "notes_on_the_results": {"notes": ["Without the coupling, neither edge is a threefold level that lies clear of the other bands, so no split-off energy is given."]}, "run_times": {"this_property": ["r²SCAN single point, 2 runs (12 atoms): 7 s (36 k-points) and 10 s (108 k-points) on 4 vCPUs (AMD EPYC).", "r²SCAN single point with band energies, 2 runs (12 atoms, 36 k-points): 11 s (bands at 68 k-points) and 27 s (bands at 49 k-points) on 16 vCPUs.", "r²SCAN single point with band energies, 2 runs (12 atoms, 36 k-points): 9 s (bands at 17 k-points) and 10 s (bands at 31 k-points) on 4 vCPUs (AMD EPYC).", "r²SCAN+SOC single point with band energies (12 atoms, 36 k-points, with a search for the band edges over many further k-points): 33 s on 16 vCPUs (AMD EPYC).", "Together these used 21 vCPU-minutes."]}}